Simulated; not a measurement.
{"formula": "Ra2La2Fe4O11", "space_group": "Cmmm", "property": "magnetic ground state among collinear orders", "method": {"name": "r²SCAN+U (U = 2.5 eV on Fe)", "program": "dft", "known_error": "On oxides and halides with a U in our tests, it told rightly whether a magnet has a net moment or is an antiferromagnet in 158 of 184, missed measured ordered moments by 0.3 μB on average, and gave an order to 10 of 11 that really have none."}, "notes": ["The moments are spins alone, and a site's is that within a sphere whose radius is about 0.4 of its atom's shortest bond.", "A label such as Fe1 counts that element's sites, in the structure's order.", "The values with spin–orbit coupling rest on a further run, with no atom moved and the spins started along c. All the others leave it out.", "Nearly all the compounds of Ra from which the hull is built are copies of like elements' compounds, so a missing competing phase is likelier than usual.", "In our tests on oxides, the gap in r²SCAN with a U missed measured ones by 0.5 eV on average, and was about as often too wide as too narrow."], "caution": "Some of these results are doubtful; see the notes after them.", "values": {"magnetic_order": "antiferromagnetic", "kind_of_order_is_decided_in_this_method": true, "net_moment_μB_per_formula_unit": 0.0, "site_moments_μB": {"Fe1": [3.76, -3.76], "Fe2": [3.83, -3.83], "O4": [0.09, -0.09], "O5": [0.04, -0.04]}, "with_spin_orbit": {"sizes_of_spin_moments_μB": {"Fe": 3.8}}, "without_it_on_the_same_k_points": {"sizes_of_spin_moments_μB": {"Fe": 3.8}}, "list_of_orders": [{"order": "the ground state's order (spins opposed in all of the Fe2–Fe2 pairs at 3.87 Å, all of the Fe1–Fe2 pairs at 3.98 Å, all of the Fe1–Fe1 pairs at 3.98 Å, all at 4.03 Å and all of the Fe1–Fe2 pairs at 4.05 Å)", "energy_meV_per_magnetic_atom": -269}, {"order": "spins opposed in none of the Fe2–Fe2 pairs at 3.87 Å, all of the Fe1–Fe2 pairs at 3.98 Å, all of the Fe1–Fe1 pairs at 3.98 Å, none at 4.03 Å and all of the Fe1–Fe2 pairs at 4.05 Å", "energy_meV_per_magnetic_atom": -237}, {"order": "spins opposed in all of the Fe2–Fe2 pairs at 3.87 Å, all of the Fe1–Fe2 pairs at 3.98 Å, all of the Fe1–Fe1 pairs at 3.98 Å, none at 4.03 Å and half of the Fe1–Fe2 pairs at 4.05 Å", "energy_meV_per_magnetic_atom": -236}, {"order": "parallel spins", "energy_meV_per_magnetic_atom": 0}]}, "structure": {"cell": {"a": 8.082, "b": 15.778, "c": 3.968}, "sites": [["Ra", "4e", 0.25, 0.25, 0], ["La", "4g", 0.2664, 0, 0], ["Fe", "4j", 0, 0.1271, 0.5], ["Fe", "4j", 0, 0.3777, 0.5], ["O", "2c", 0.5, 0, 0.5], ["O", "4i", 0, 0.0952, 0], ["O", "4i", 0, 0.3828, 0], ["O", "4j", 0, 0.2484, 0.5], ["O", "8q", 0.2395, 0.1057, 0.5]], "relaxed_in": "r²SCAN+U (U = 2.5 eV on Fe)", "starting_structure": "a guess, made by putting other elements into another crystal's structure, with its cell estimated from like compounds, by learned potentials and a fit to DFT's volumes"}, "ground_state": {"method": "r²SCAN+U", "program": "dft", "energy_above_hull_meV_per_atom": 0}, "notes_on_the_results": {"notes": ["By their coarse meshes of k-points, the list's energies can be several meV off.", "Spins are opposed in all of the Fe2–Fe2 pairs at 3.86 Å and in all of the Fe1–Fe2 pairs at 3.95 Å. The pairs that O bridges at over 140° are Fe–O–Fe at 3.86 to 4.04 Å (152 to 180°), all opposed.", "This is the lowest state found from 27 collinear starts. The list's distances and energies, per Fe, are from rougher runs with fewer k-points, on the structure relaxed from parallel spins. With the two compared states relaxed and with the full k-points, this state lies 273 meV per Fe below parallel spins. The list leaves out further states, from −219 up."]}}